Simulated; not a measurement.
{"subject": "Diffusion of one Bi adatom on bare monoclinic ZrO₂(-111)", "series": ["Adatoms on bare monoclinic ZrO₂(-111), in which the adatom changes", "Bi adatoms on bare faces of compounds and semiconductors, in which the substrate changes"], "substrate": "The cell has Zr₃₆O₇₂ and one adatom, in 11.97 × 12.18 Å at 114°, and is 24.3 Å high. The slab was cut from the bulk crystal, with 3 trilayers, of which the lowest is held. Its back is bare. Its lattice constants are r²SCAN+rVV10's. The clean slab was relaxed in each semilocal method, also from one random shake, which found nothing lower by over 0.02 eV.", "method": {"r²SCAN+rVV10": "Plane-wave PAW in the DFT code, with a cutoff of 570 eV (the middle of a smooth one), 2 × 2 k-points centred on Γ, Gaussian smearing of 0.01 eV extrapolated to zero, and a dipole correction. Spin is collinear, with a free moment. Each site and saddle is converged to 0.03 eV/Å on DFT's own forces, and each saddle's DFT curvature along its path is negative or nearly zero, unless a doubt says otherwise. Forces had an SCF tolerance of 1e-6 eV an atom, which is looser than the default. Each energy had the default, and the program's search for lower electronic states.", "rev-vdW-DF2": "Converged in the same way in the same cell, with a cutoff of 510 eV. r²SCAN+rVV10's points didn't give its barriers, so it had a search of its own, from those paths.", "PBEsol": "Converged in the same way in the same cell, with a cutoff of 510 eV. r²SCAN+rVV10's points didn't give its barriers, so it had a search of its own, from those paths.", "HSE06+D3(BJ)": "Single points on r²SCAN+rVV10's structures, at 510 eV, with the search for lower electronic states. D3 has its published weights, under which its coefficients can jump along a path, so the barriers are HSE06's without it. Only each route's highest saddle was repeated.", "search": "The learned potential PET-MAD-S v1.6.0, corrected to this case's 310 r²SCAN+rVV10 points, proposed the structures. From 30 unlike places it found 14 sites and traced 31 paths between sites. Exchange with the surface's atoms isn't covered. Every energy here is DFT's, but which sites a saddle joins, and the stability of each point in other directions, rest on that corrected potential. Routes that stop at a minimum beneath the surface weren't sought.", "left_out": "The energies have no zero-point or thermal part, and no spin–orbit coupling. The cell is neutral, and the surface has no defects but those named."}, "known_errors": ["Against 87 measured barriers on flat faces, mostly of metals, r²SCAN+rVV10's median error is 26% (0.08 eV), more often too high than too low, which misses our mark of 20%. Between cases that share an adatom or a substrate and differ by over 0.1 eV, it has the right order in 169 of 186 pairs, with a mean error of 47% of the mean difference. The measurements have errors too, and those of different laboratories sometimes differ severalfold. Only 9 of them aren't on metals (Ge(001), Si(001), TiO2(110), graphene), and there the median error is 31% (0.09 eV), or 26% in PBEsol.", "Against 26 measured adsorption energies of metal atoms, nearly all on metals, r²SCAN+rVV10's median error is 26% (0.53 eV; always guessing the measured median gives 15%), and it binds too strongly in 21. That misses our mark of 10%.", "A harder search from other starts, begun on another potential, was made for 19 random cases of this sort (4 slower ones, on the less symmetric faces above all, had not ended, and may do worse). It changed 1 of 18 barriers by over 0.03 eV (+0.12 eV), and 3 more had a value in only one of the searches. Rearranged structures are only met by chance, and it met one over 0.1 eV below the usual search's lowest in 4 of those cases. In one its lowest site was 0.1 eV (3%) lower.", "Thicker or wider slabs of this sort weren't tried with an adatom."], "meanings": "An adsorption energy is from the clean slab and the free atom, and is negative where the atom binds. A barrier for hopping is the highest saddle on the lowest route that was found from the adatom's lowest site to a copy of it, less that site's energy. A structure counts as rearranged, and not as a site, if an atom of the slab has left its place, or if the adatom lies over 2 Å below where it would touch the slab from above (by covalent radii).", "doubts": ["Some of these results are doubtful; see the notes after them."], "energies_eV": {"barrier for hopping, in the easiest direction": {"r²SCAN+rVV10": 0.543, "HSE06": 0.443}, "barrier for hopping, in any other direction": {"rev-vdW-DF2": 0.496}, "adsorption energy": {"r²SCAN+rVV10": -0.928, "rev-vdW-DF2": -1.1, "PBEsol": -1.12, "HSE06+D3(BJ)": -1.104}}, "not_found": ["rev-vdW-DF2 has no barrier for hopping in the easiest direction, as its search was stopped before it had converged both the site and the saddle.", "PBEsol has no barrier for hopping in the easiest direction, as its search ended with no route whose site and highest saddle it had both matched to converged ones.", "The barrier for hopping in any other direction isn't given in r²SCAN+rVV10 and HSE06, as r²SCAN+rVV10's lowest route runs below the site from which it starts, by 0.67 eV on the corrected potential (though DFT converged no well as deep), so the atom may be trapped on the way. That route's top lies 0.57 and 0.58 eV above the site."], "agreement_between_methods": ["The barrier for hopping spans 0.100 eV among these 2 methods, or 20% of their mean size.", "The adsorption energy spans 0.192 eV among these 4 methods, or 18% of their mean size.", "They agree on the sign of each energy that more than one of them gives."], "rates_per_second": {"about": "At 25, 100, 250 and 400 °C, for crossing one copy of that saddle from the site that its barrier counts from, by transition-state theory with no tunnelling or recrossing. Every method takes r²SCAN+rVV10's prefactors, which treat the adatom alone, on a held slab, as a quantum harmonic oscillator. The prefactors haven't been checked against measurements, and an error of 0.1 eV in a barrier changes a rate 49-fold at 25 °C and 5.6-fold at 400 °C.", "hopping, in the easiest direction": {"prefactor": "1.9e12, 1.9e12, 1.8e12, 1.8e12 (from vibrations of 1.5, 1.8 and 3.4 THz at the site, and 1.8 and 2.9 THz across the saddle)", "r²SCAN+rVV10": "1.2e3, 8.6e4, 1.1e7, 1.6e8", "HSE06": "6.0e4, 1.9e6, 1.0e8, 8.9e8", "fastest_over_slowest": "49, 22, 9.2, 5.6"}, "hopping, in any other direction": {"prefactor": "2.3e12, 2.3e12, 2.3e12, 2.3e12 (from vibrations of 1.5, 1.8 and 3.4 THz at the site, and 1.5 and 2.8 THz across the saddle)", "rev-vdW-DF2": "9.5e3, 4.6e5, 3.8e7, 4.4e8"}}, "routes_in_r²SCAN+rVV10": {"barrier for hopping, in the easiest direction": "On the corrected potential the route has 5 moves, of 2.7, 2.2, 2.1, 0.9 and 2.9 Å, and advances by (6.3, 3.7) Å."}, "sites_and_saddles_in_r²SCAN+rVV10": {"lowest site": {"nearest_neighbours_A": "1 O at 2.23, 1 O at 2.80, 1 Zr at 3.24, 1 Zr at 3.28, 1 O at 3.44, 1 O at 3.46, 1 Zr at 3.48", "height_over_the_clean_slab's_outermost_atom_A": 1.17, "most_displaced_atom_of_the_slab": "O, by 0.47 Å", "adatom's_Bader_charge_e": 0.15, "adatom's_Hirshfeld_moment_muB": 0.67, "cell's_moment_muB": 1.0, "highest_filled_and_lowest_empty_level_at_the_sampled_k_points_from_the_vacuum_eV": {"r²SCAN+rVV10": [-4.71, -3.55], "HSE06+D3(BJ)": [-4.93, -3.34]}, "atoms_around_the_adatom_A": "Bi 0.00 0.00 0.00; O -0.02 1.91 -1.14; O -0.19 -0.27 -2.78; Zr 1.21 1.29 -2.72; Zr -2.15 -0.88 -2.32; O -0.86 -2.62 -2.06; O -2.74 1.23 -1.73; Zr 1.05 -2.10 -2.56; O 3.04 1.29 -1.66; Zr -1.53 3.05 -2.12; O 2.30 -0.55 -3.32"}, "saddle of the hop in the easiest direction": {"energy_over_the_lowest_site_eV": 0.543, "nearest_neighbours_A": "1 O at 2.50, 1 O at 2.72, 1 Zr at 2.97, 1 O at 3.20, 1 O at 3.33, 1 Zr at 3.35", "height_over_the_clean_slab's_outermost_atom_A": 1.19, "most_displaced_atom_of_the_slab": "O, by 0.34 Å", "adatom's_Bader_charge_e": 0.17, "adatom's_Hirshfeld_moment_muB": 0.68, "cell's_moment_muB": 1.0, "highest_filled_and_lowest_empty_level_at_the_sampled_k_points_from_the_vacuum_eV": {"r²SCAN+rVV10": [-4.82, -3.49], "HSE06+D3(BJ)": [-5.03, -3.27]}, "adatom's_rough_share_of_the_motion_along_the_path": 0.84, "atoms_around_the_adatom_A": "Bi 0.00 0.00 0.00; O 1.59 1.02 -1.65; O -1.92 -1.55 -1.15; Zr -0.38 1.43 -2.58; O 0.12 -0.60 -3.14; O 0.94 -2.71 -1.69; Zr 2.15 -1.11 -2.31; O -2.38 0.84 -2.44; Zr -0.92 -2.55 -2.66"}, "saddle of the hop in another direction, whose barrier isn't given": {"energy_over_the_lowest_site_eV": 0.568, "nearest_neighbours_A": "1 O at 2.50, 1 O at 2.57, 1 Zr at 3.14, 1 O at 3.49, 2 Zr at 3.59", "height_over_the_clean_slab's_outermost_atom_A": 1.35, "most_displaced_atom_of_the_slab": "O, by 0.54 Å", "adatom's_Bader_charge_e": 0.15, "adatom's_Hirshfeld_moment_muB": 0.73, "cell's_moment_muB": 1.0, "highest_filled_and_lowest_empty_level_at_the_sampled_k_points_from_the_vacuum_eV": {"r²SCAN+rVV10": [-4.61, -3.35], "HSE06+D3(BJ)": [-4.79, -3.04]}, "adatom's_rough_share_of_the_motion_along_the_path": 0.66, "atoms_around_the_adatom_A": "Bi 0.00 0.00 0.00; O 1.48 1.07 -1.72; O -1.35 1.72 -1.35; Zr -0.31 1.03 -2.95; O -1.66 -0.54 -3.03; Zr -0.39 -2.33 -2.70; Zr 2.69 -0.95 -2.18; O 0.87 -0.79 -3.51; O 1.57 -2.87 -1.95"}}, "in_the_other_searches": {"rev-vdW-DF2": {"lowest site": {"nearest_neighbours_A": "1 O at 2.25, 1 O at 2.79, 1 Zr at 3.25, 1 Zr at 3.28, 1 O at 3.41, 1 Zr at 3.46", "size_of_the_adatom's_moment_muB": 0.65}}, "PBEsol": {"lowest site": {"nearest_neighbours_A": "1 O at 2.23, 1 O at 2.70, 1 Zr at 3.21, 1 Zr at 3.22, 1 O at 3.38, 1 Zr at 3.42", "size_of_the_adatom's_moment_muB": 0.63}}}, "clean_surface": {"band_edges_on_a_Γ_centred_2x2_mesh_from_the_vacuum_eV": {"r²SCAN+rVV10": [-6.85, -2.73], "HSE06+D3(BJ)": [-7.54, -2.34]}, "the_same_at_the_k_points_of_the_adatom's_runs,_which_can_miss_the_edges": {"r²SCAN+rVV10": [-6.85, -2.73], "HSE06+D3(BJ)": [-7.54, -2.34]}}, "free_atom": {"moment_muB": {"r²SCAN+rVV10": 3.0, "rev-vdW-DF2": 3.0, "PBEsol": 3.0, "HSE06+D3(BJ)": 3.0}}, "notes_on_the_results": {"doubts": ["The search in r²SCAN+rVV10 and rev-vdW-DF2 ended with a site or path that DFT hadn't converged and that might change a barrier."]}, "run_times": ["r²SCAN+rVV10 relaxation of a clean slab (108 atoms): 218 s on 16 vCPUs (AMD EPYC).", "search for sites and paths on the learned potential PET-MAD-S v1.6.0 (109 atoms): 4,158 s on 16 vCPUs (AMD EPYC).", "r²SCAN+rVV10 single points that steer the search in the DFT code, 32 runs (109 atoms): 260 to 1,043 s each on 16 vCPUs (AMD EPYC, AMD EPYC 9755, Intel Xeon, Intel Xeon 6975P-C).", "search for sites and paths on the learned potential PET-MAD-S v1.6.0, corrected to the DFT points so far, 17 runs (109 atoms): 3,405 to 12,840 s each on 16 vCPUs (AMD EPYC, Intel Xeon).", "r²SCAN+rVV10 points that settle a minimum, and its search for lower states, in the DFT code (109 atoms): 740 s on 16 vCPUs (AMD EPYC).", "r²SCAN+rVV10 points that settle a saddle, and its search for lower states, in the DFT code, 5 runs (109 atoms): 986 to 3,346 s each on 16 vCPUs (AMD EPYC, Intel Xeon).", "r²SCAN+rVV10 single points that steer the search in the DFT code, 19 runs (109 atoms): 15 to 38 s each on one H100.", "r²SCAN+rVV10 points that settle a minimum, and its search for lower states, in the DFT code, 3 runs (109 atoms): 71 to 102 s each on one H100.", "r²SCAN+rVV10 points that settle a saddle, and its search for lower states, in the DFT code, 20 runs (109 atoms): 52 to 456 s each on one H100.", "r²SCAN+rVV10 single point of a clean slab, with the search for lower states, in the DFT code (108 atoms): 150 s on 16 vCPUs (AMD EPYC).", "r²SCAN+rVV10 states of a free atom in the DFT code (1 atoms): 66 s on 8 vCPUs (AMD EPYC).", "r²SCAN+rVV10 single point of a clean slab, for its band edges, in the DFT code (108 atoms): 8 s on one H200.", "r²SCAN+rVV10 single points for the adatom's vibrations in the DFT code, 3 runs (109 atoms): 32 to 45 s each on one H100.", "rev-vdW-DF2 relaxation of a clean slab, 2 runs (108 atoms): 67 to 206 s each on 16 vCPUs (AMD EPYC).", "rev-vdW-DF2 single point of a clean slab, with the search for lower states, in the DFT code (108 atoms): 173 s on 16 vCPUs (AMD EPYC).", "rev-vdW-DF2 states of a free atom in the DFT code (1 atoms): 38 s on 8 vCPUs (AMD EPYC).", "rev-vdW-DF2 points that settle a minimum, and its search for lower states, in the DFT code, 2 runs (109 atoms): 64 to 67 s each on one H100.", "rev-vdW-DF2 points that settle a saddle, and its search for lower states, in the DFT code, 8 runs (109 atoms): 65 to 126 s each on one H100.", "rev-vdW-DF2 single points that steer the search in the DFT code, 23 runs (109 atoms): 12 to 32 s each on one H100.", "PBEsol relaxation of a clean slab, 2 runs (108 atoms): 64 to 181 s each on 16 vCPUs (AMD EPYC).", "PBEsol single point of a clean slab, with the search for lower states, in the DFT code (108 atoms): 227 s on 16 vCPUs (Intel Xeon).", "PBEsol states of a free atom in the DFT code (1 atoms): 16 s on 8 vCPUs (AMD EPYC).", "PBEsol points that settle a minimum, and its search for lower states, in the DFT code, 2 runs (109 atoms): 55 s each on one H100.", "PBEsol points that settle a saddle, and its search for lower states, in the DFT code, 7 runs (109 atoms): 48 to 102 s each on one H100.", "PBEsol single points that steer the search in the DFT code, 22 runs (109 atoms): 16 to 29 s each on one H100.", "HSE06+D3(BJ) single point of a clean slab, with the search for lower states, in the DFT code (108 atoms): 49 s on one H200.", "HSE06+D3(BJ) states of a free atom in the DFT code (1 atoms): 33 s on 8 vCPUs (AMD EPYC).", "HSE06+D3(BJ) single point of a clean slab, for its band edges, in the DFT code (108 atoms): 12 s on one H200.", "HSE06+D3(BJ) single points, with the search for lower states, in the DFT code (109 atoms): 174 s on one H100."]}